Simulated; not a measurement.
{"formula": "C16H8I2N2O2", "space_group": "P2_1/c", "property": "refractive index and optical absorption", "method": {"name": "r²SCAN+rVV10 by independent particles, moved to HSE06's gap, without excitons, local fields, phonons or spin–orbit coupling", "program": "dft", "known_error": "In our tests on three crystals of molecules or rare-gas atoms the refractive index was 6 to 9% too high, partly because their relaxed cells are denser than the measured ones."}, "notes": ["Local fields, which are strong in a molecule or a molecular ion, would lower the index most along its bonds, and can halve the birefringence, though they hardly changed a carbonate's. If p, d or f levels of I form a band edge, spin–orbit coupling mixes them, which can brighten a weak or forbidden transition, though not one that parity forbids, and can shrink the spread between polarisations.", "The onsets rest on HSE06's gap, which is too narrow in such crystals, and leave out excitons, which lower a real edge and so take back much of that error, or reverse it. In our two tests, that gap lay 0.3 and 0.4 eV above the measured edge of absorption.", "Coordinates of k are in the reciprocal axes of the conventional cell."], "caution": "Some of these results are doubtful; see the notes after them.", "structure": {"cell": {"a": 14.037, "b": 4.307, "c": 11.71, "beta": 96.48}, "sites": [["C", "4e", 0.0404, 0.0856, 0.4961], ["C", "4e", 0.095, 0.0972, 0.3948], ["C", "4e", 0.1643, 0.0909, 0.0414], ["C", "4e", 0.1743, 0.1935, 0.9292], ["C", "4e", 0.2302, 0.6125, 0.5986], ["C", "4e", 0.2514, 0.1001, 0.8727], ["C", "4e", 0.307, 0.7062, 0.5416], ["C", "4e", 0.3175, 0.5995, 0.4307], ["H", "4e", 0.062, 0.1827, 0.1581], ["H", "4e", 0.2218, 0.6949, 0.6843], ["H", "4e", 0.2594, 0.1851, 0.7872], ["H", "4e", 0.3596, 0.6354, 0.084], ["O", "4e", 0.0741, 0.545, 0.8039], ["N", "4e", 0.0843, 0.224, 0.0797], ["I", "4e", 0.4349, 0.7474, 0.8496]], "relaxed_in": "r²SCAN+rVV10", "starting_structure": "a measured one from the Crystallography Open Database"}, "values": {"refractive_index_at_long_wavelengths": 2.17, "electronic_permittivity": 4.8, "refractive_index_at_589_nm": 1.3, "refractive_index_at_589_nm_by_polarisation": {"at 33° from a": 0.0, "along b": 1.86, "at 40° from c": 2.05}, "birefringence_at_long_wavelengths": 0.608, "birefringence_at_589_nm": 2.049, "abbe_number": null, "onset_of_direct_absorption_at_1_per_μm_eV": 1.68, "onset_above_band_gap_eV": 0.15, "onset_of_direct_absorption_at_10_per_μm_eV": 1.68, "direct_absorption_at_589_nm_per_μm": 0, "efficiency_of_an_ideal_solar_cell_0.5_μm_thick_by_direct_absorption_percent": 18.7}, "ground_state": {"method": "r²SCAN+rVV10", "program": "dft", "energy_above_hull_meV_per_atom": 294, "magnetic_order": "none"}, "notes_on_the_results": {"notes": ["Every transition is moved up by 0.56 eV, which makes the least direct gap 1.68 eV, as in HSE06. The band gap in HSE06 is 1.53 eV, and without phonons nothing is absorbed between the two.", "The transition across r²SCAN+rVV10's least direct gap, at a point near k = (0.28, 0.43, 0.17), is weak: its Kane energy 2|p|²/m is 0.18 eV, as a mean over polarisations. The first transition at that point whose mean Kane energy is 1 eV or more lies 2.30 eV higher. But absorption is strong just above that gap, so the transition across the least direct gap doesn't describe the edge.", "Some polarisation reaches 1 per μm at 1.68 eV, and at 1.77 eV all of them do, a spread of 0.09 eV. The first polarisation lies at 32° from a and the last at 39° from c, 90° apart.", "Up to 9 eV, the mean ε₂, smoothed by 0.1 eV, has 7 peaks, of which the lowest in energy and the most prominent are 6.8 at 1.8 eV, 5.1 at 4.0 eV, 3.5 at 5.4 eV and 3.5 at 7.7 eV.", "Light of 589 nm lies above the direct gap, so the index there is the real part of a complex one, which we haven't tested and which can change fast with the wavelength. The mean index rises by 0.1695 from 656 to 486 nm, for an Abbe number of 1.8, which doesn't count, since the crystal absorbs at or near those wavelengths.", "The mean indices, the absorption, its onsets and the efficiency are from n and k averaged over the three principal polarisations, whose permittivities are the eigenvalues of the complex tensor. The electronic permittivity is the mean of those eigenvalues in the static limit, and so needn't be the mean index squared. At 589 nm the three polarisations have indices of 0.00, 1.86 and 2.05, and coefficients 4πk/λ of 8.4, under 0.01 and under 0.01 per μm. The onsets that are given for single polarisations are for linear ones, which needn't be these. Where the polarisations differ much, a real film or powder can be far from their mean, depending on its grains' size and orientation. For the first polarisation, ε₁ is negative, with next to no ε₂, so no transition absorbs that light and it is reflected. The index, which is the real part of a complex one, is then nearly zero. The coefficient only says how fast the light dies away inside the crystal, and counts as zero in the mean. Strong transitions at lower photon energies push at least one polarisation's ε₁ near or below zero there. Local fields and those transitions' lifetimes would move and weaken that resonance, so the values at this wavelength are only rough.", "Sunlight (AM1.5G) offers 28.0 mA/cm² above the band gap of 1.53 eV, of which a film 500 nm thick on a mirror, with no reflection at its front, absorbs 16.7 by direct transitions. With only the radiative loss of a perfect absorber with that gap, a film's efficiency would be 18.7%.", "At photon energies where a polarisation has a negative ε₁ and an ε₂ under 0.05, it reflects light and hardly absorbs it, so its k counts as zero in the absorption, the onsets and the efficiency. That holds for a uniform film, and for these smeared lines, which have no far tails. Lines with tails could absorb much of that light, and so could a film of very fine grains, unless all three ε₁ are negative. Counting that k would raise the efficiency from 18.7 to 21.2%.", "The remaining notes are on the crystal's structure and ground state.", "In our tests on crystals of molecules, so narrow a gap in r²SCAN+rVV10 was typically 25 to 40% narrower than HSE06's, which may itself be too narrow."]}, "run_times": {"this_property": ["HSE06 single point with band energies (60 atoms, 18 k-points, bands at 8 k-points): 61 s on 32 vCPUs (Intel Xeon).", "r²SCAN+rVV10 single point with independent-particle optics (60 atoms, 48 k-points, 288 bands, k·p interpolation between the k-points): 63 s on 16 vCPUs (Intel Xeon).", "r²SCAN+rVV10 single point with independent-particle optics (60 atoms, 48 k-points, 1 k-point for the optics, 74 empty bands): 66 s on 16 vCPUs (Intel Xeon).", "Together these used 67 vCPU-minutes."]}}